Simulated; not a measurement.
{"formula": "Y6Al2Sn", "space_group": "Immm", "property": "orbital make-up of the electronic states", "method": {"name": "r²SCAN, with Löwdin's projections of the states", "program": "our DFT code", "known_error": "In our tests on 61 crystals, our DFT code and VASP agreed within 0.05 eV on a centre and 1 point on a share nine times in ten, but another choice of orbitals often changes a share by 10 to 60% of itself, and typically moves a centre by 0.1 eV, or by 0.3 for an early metal's d and 0.7 for a metal's p."}, "notes": ["Our DFT code projects the states on free atoms' orbitals, made orthogonal by Löwdin's method, and our own script averages over energy, so counts and shares are approximate.", "A shell's centre is the mean energy of the middle 80% of its filled states, over all its element's atoms, and its marks are the means around their 10% and 90% points. Its count includes its share of the bonds, so a formally empty shell has one too.", "Energies are from the Fermi level, and states are counted down to −17 eV. A shell may have gaps between its marks, so its centre is a mean and needn't be a level. Weight in a distant band can pull a mark far out, and the centre too.", "Densities of states are of both spins, and are converged to about 5%, except beside narrow peaks and in dips. Those at the Fermi level are averaged over about 0.1 eV, so beside a steep edge they take in its tail.", "The rest of the states lies in shells that aren't named, such as most elements' outer s, or in no orbital, as between the atoms. Most metals' empty p shells aren't projected on, so their neighbours' counts and shares take in part of that weight.", "The d shell of Y is wide enough to take in part of the neighbours' states, so its weight in the filled states and at the Fermi level can be too high.", "These states are calculated without spin–orbit coupling, which would split Sn 5p."], "caution": "The crystal's structure or ground state is in some doubt; see the notes after the results.", "values": {"filled_shells": {"Y 4d": {"electrons_per_atom": 2.0, "centre_eV": -1.28, "lower_mark_eV": -3.9, "upper_mark_eV": -0.2}, "Al 3p": {"electrons_per_atom": 2.5, "centre_eV": -1.66, "lower_mark_eV": -4.1, "upper_mark_eV": -0.5}, "Sn 5s": {"electrons_per_atom": 1.4, "centre_eV": -7.59, "lower_mark_eV": -8.0, "upper_mark_eV": -5.4}, "Sn 5p": {"electrons_per_atom": 3.1, "centre_eV": -2.26, "lower_mark_eV": -3.6, "upper_mark_eV": -1.1}}, "states_at_the_fermi_level_per_eV_per_atom": 0.67, "mean_states_per_eV_per_atom_in_ranges_from_the_fermi_level": {"−1.5 to 0 eV": 0.91, "−0.3 to 0 eV": 0.69, "0 to 0.3 eV": 0.76, "0 to 1.5 eV": 0.95}, "shares_at_the_fermi_level_percent": {"Y 4d": 81, "Al 3p": 8, "Sn 5p": 2, "the rest": 9}, "states_at_the_fermi_level_per_eV_per_atom_of_its_element": {"Y 4d": 0.82, "Al 3p": 0.25, "Sn 5s": 0.014, "Sn 5p": 0.11}}, "structure": {"cell": {"a": 9.636, "b": 9.782, "c": 10.847}, "sites": [["Y", "8l", 0, 0.2024, 0.1773], ["Y", "8m", 0.3015, 0, 0.2415], ["Y", "8n", 0.3138, 0.2792, 0], ["Al", "4e", 0.1457, 0, 0], ["Al", "4i", 0, 0, 0.3808], ["Sn", "2b", 0, 0.5, 0.5], ["Sn", "2d", 0.5, 0, 0.5]], "relaxed_in": "r²SCAN", "starting_structure": "a calculated one from the Alexandria database"}, "ground_state": {"method": "r²SCAN", "program": "our DFT code", "energy_above_hull_meV_per_atom": 44, "magnetic_order": "antiferromagnetic"}, "notes_on_the_results": {"notes": ["Within 1.5 eV of the Fermi level the density of states, per eV and atom and averaged over about 0.1 eV, is highest (1.23) at −0.60 eV. Within 1.5 eV of the Fermi level it is lowest (0.67) at the Fermi level.", "The remaining notes are on the crystal's structure and ground state.", "Only some starts reach its moments, and DFT often gives such a metal moments that the real one lacks, so this one's may not be real."]}, "run_times": {"this_property": ["Our DFT code, r²SCAN single point with density of states, 2 runs (36 atoms, 4×4×4 k-mesh, 294-point k-mesh for the density of states, spin-polarised): 10 to 15 min each on 16 vCPUs (AMD EPYC)."]}}